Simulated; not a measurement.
{"step": "H2* + F* → HF* + H*", "face": "C54-TiSi₂(131)", "about": "Part of a network of reactions for the thermal atomic layer deposition of TiSi2 on itself. The slab was cut from the crystal at rev-vdW-DF2's lattice (a = 4.805, b = 8.267, c = 8.541 Å), and is 7.5 Å thick, with its lowest 50% of atoms held and Si and Ti outermost. In rev-vdW-DF2 its surface energy is 10% above that of the lowest face that was tried, (111), at chemical potentials midway between those of the film's equilibria with its two neighbouring solids. In rev-vdW-DF2's tests of this slab with Cl, CO and an adatom, a finer k-mesh than the energies' moved an energy of adsorption by up to 0.01 eV (0.8%), a wider cell (where the site was the same) by 0.008 eV (0.5%), and more held layers by 0.01 eV (0.7%), where the percentages are of those energies' mean size. By rev-vdW-DF2's static energies this ending would take up more Si even at the film's Si-poor limit, so a lone fragment here binds to a face that would probably be partly covered. The film is taken to be this form of the crystal, though it may grow in another, or be amorphous.", "method": "Plane-wave PAW DFT in our DFT code. rev-vdW-DF2 made the structures and vibrations, from starts that learned potentials proposed, and r²SCAN+rVV10, optB88-vdW and RPBE are single points on those structures. optB88-vdW is close kin to rev-vdW-DF2, so their agreement shows little, and RPBE has no dispersion, so it binds large fragments too weakly. A star marks what is adsorbed. Each fragment is alone in its cell on a clean face, where a film that grows is crowded and rough. Energies are electronic, with no zero-point energy unless they say so. The slab is Ti24Si48, with its lowest 36 atoms held, in a cell of 1.11 nm² by 22.5 Å, with a dipole correction. Its k-mesh is 2×2 shifted for structures and 3×3 shifted for energies, which are extrapolated from a Gaussian smearing of 0.2 eV. Each energy had a search for lower electronic states. rev-vdW-DF2's also tested for a magnet, and the other methods have spin only where it found one. Wavenumbers are with the slab held still, so by the reduced mass the stretch of a bond to one of its atoms is too low, by up to about half where that atom is much the lighter. Reactants and products are each at their lowest found, and apart, from runs that aren't among those timed here. For a metal complex that any cycle doses, a whole silane, H2, O2, O3 and N2O, that is only among the forms in which it lands from the gas. Atoms count as bonded within 1.22 times the sum of their covalent radii plus 0.1 Å, and hollows of different stacking aren't told apart.", "search": "The learned potential PET-MAD began 18 scans and 40 guesses with the bonds half made, and refined the lowest, which it also tried at 24 other places. Another learned potential climbed from 32 copies of the lowest tops. DFT tried 3 of the lowest paths, and a lower one may exist. Moves between sites and conformers are taken to be faster than the step. One calculator jumped between all these structures, which is the likely cause of any warning on its trajectory's energy.", "known_errors": ["Against 15 barriers of small molecules on Ru, Rh, Ir and NiAl, derived from measurements (three are those of functionals that match molecular beams, one of them RPBE), the mean absolute error was 0.41 eV (46% of the mean size) in rev-vdW-DF2, 0.50 (55%) in r²SCAN+rVV10, 0.35 (39%) in optB88-vdW and 0.16 (18%) in RPBE. On average rev-vdW-DF2 put the 7 from the gas 0.56 eV (77%) too low, the 5 splittings on the surface 0.29 eV (31%) too low and the 3 recombinations 0.28 eV (22%) too high. In rev-vdW-DF2, 29 differences between them of over 0.2 eV (0.87 on average) were 58% off, and 86% had the right sign. So rev-vdW-DF2 missed our pass mark (0.2 eV and 25%, with differences under 50% off and 85% right in sign). RPBE met it. Trends between faces are barely tested. No measured case had a halogen, a precursor or a large ligand, or was on Mo or a silicide.", "A random 162 steps were searched again on PET-MAD alone, about three times as hard and from another seed. In rev-vdW-DF2 its top was over 0.1 eV lower (about 14% of a typical barrier) in 24, and that much higher in 11. Only 10 of the lower ones were converged saddles that lead to the products, and those were at most 0.5 eV lower.", "As a test of the program alone, VASP made r²SCAN+rVV10 single points on the same structures for 1099 steps of smaller fragments without spin. Its barriers differed from our DFT code's by a mean 0.004 eV (0.6% of their mean size), and by at most 0.03."], "outcome": "The top is a saddle that was converged on DFT's forces, with a negative curvature along its mode. DFT relaxations from its two sides gave the structures before and after it. Those could stop at 0.05 eV/Å, so either may be a shelf and no true minimum.", "top_above_the_reactants_eV": {"rev-vdW-DF2": 1.51, "r²SCAN+rVV10": 1.52, "optB88-vdW": 1.63, "RPBE": 1.55, "range": "0.12 eV, 8% of their mean size (0.12 eV without RPBE)"}, "reaction_energy_eV": {"rev-vdW-DF2": 1.34, "r²SCAN+rVV10": 1.34, "optB88-vdW": 1.44, "RPBE": 1.35, "range": "0.10 eV, 7% of their mean size (0.10 eV without RPBE)", "signs": "agree"}, "rates": {"about": "By transition-state theory, at kT/h over the highest in free energy of the top and the two sides, with no tunnelling, diffusion or count of equivalent paths. Where two fragments meet, a constant is per site, and is to be multiplied by both coverages. The adsorbate's atoms vibrate harmonically on a rigid slab, with imaginary modes and those under 50 cm⁻¹ raised to that, which understates the entropy of what is loosely bound.", "°C": [200, 300, 400], "forward": {"rev-vdW-DF2_zero_point_change_to_the_top_eV": -0.03, "rev-vdW-DF2_prefactor_over_the_top_at_300_°C_per_s": "6.2e+11", "log10_rate_constant_per_s": {"rev-vdW-DF2": [-4.0, -1.3, 0.6], "r²SCAN+rVV10": [-4.0, -1.3, 0.6], "optB88-vdW": [-5.2, -2.2, -0.2], "RPBE": [-4.3, -1.5, 0.4], "range": [1.2, 0.9, 0.8], "range_without_RPBE": [1.2, 0.9, 0.8]}}, "backward": {"rev-vdW-DF2_zero_point_change_to_the_top_eV": -0.02, "rev-vdW-DF2_prefactor_over_the_top_at_300_°C_per_s": "5.5e+12", "log10_rate_constant_per_s": {"rev-vdW-DF2": [11.1, 11.4, 11.6], "r²SCAN+rVV10": [11.0, 11.3, 11.6], "optB88-vdW": [11.0, 11.3, 11.6], "RPBE": [10.8, 11.2, 11.5], "range": [0.3, 0.2, 0.1], "range_without_RPBE": [0.1, 0.1, 0.0]}}}, "in_rev-vdW-DF2": {"apart": {"H2*": "H to 1 Ti (×2)", "F*": "F to 1 Ti", "HF*": "F to 1 Ti", "H*": "H to 2 Ti"}, "along_the_path": {"before": {"eV_against_the_top_on_the_structures_mesh": -1.42, "parting_H1–H2_Å": 0.82, "forming_H1–F3_Å": 2.85, "bonded": "H to 1 Ti (×2); F to 1 Ti"}, "top": {"eV_against_the_top_on_the_structures_mesh": 0.0, "parting_H1–H2_Å": 1.53, "forming_H1–F3_Å": 1.02, "bonded": "H to 1 Si and 1 Ti; F to 1 Ti"}, "after": {"eV_against_the_top_on_the_structures_mesh": -0.16, "parting_H1–H2_Å": 2.89, "forming_H1–F3_Å": 1.04, "bonded": "H to 1 Si and 1 Ti; F to 1 Ti"}}, "at_the_top": {"bonds_to_the_slab_Å": {"H2–Si(s)": [1.9], "H2–Ti(s)": [1.9], "F3–Ti(s)": [2.15]}, "own_bonds_Å": {"H1–F3": 1.02}, "bader_charge_e": -0.64, "bader_charges_e": {"H1": 0.6, "H2": -0.5, "F3": -0.74}, "work_function_eV": {"clean": 4.38, "with_it": 4.46}, "d_band_centre_of_the_bonded_atoms_when_clean_eV": 1.09, "largest_move_of_a_slab_atom_Å": 0.22, "wavenumbers_cm-1": "396i 108 168 285 577 689 817 1221 2317", "structure_Å": "H1 0.00 0.00 1.63; H2 -0.12 -1.41 1.06; F3 -0.22 0.93 1.98; Ti(s) 0.77 -1.13 -0.60; Si(s) -1.40 -2.35 0.01; Ti(s) -0.15 1.85 0.03"}}, "run_times": ["a search for a fragment's poses with the learned potential PET-MAD (74 atoms): 267 s on 16 vCPUs (Intel Xeon).", "a search for a step's saddles with the learned potential PET-MAD (75 atoms): 1,564 s on 16 vCPUs (AMD EPYC).", "rev-vdW-DF2 search for a saddle and its ends in our DFT code, with the learned potential PET-MAD choosing the steps (75 atoms): 1,350 s on 16 vCPUs (Intel Xeon).", "rev-vdW-DF2 relaxation of a slab in our DFT code (72 atoms): 31 s on 16 vCPUs (AMD EPYC).", "rev-vdW-DF2 single point on a slab in our DFT code, with a search for lower electronic states, 3 runs (72 to 75 atoms): 17 to 180 s each on 16 vCPUs (AMD EPYC, Intel Xeon).", "r²SCAN+rVV10 single point on a slab in our DFT code, with a search for lower electronic states, 2 runs (72 to 75 atoms): 97 to 129 s each on 16 vCPUs (AMD EPYC).", "optB88-vdW single point on a slab in our DFT code, with a search for lower electronic states, 2 runs (72 to 75 atoms): 40 to 41 s each on 16 vCPUs (AMD EPYC, Intel Xeon).", "RPBE single point on a slab in our DFT code, with a search for lower electronic states, 2 runs (72 to 75 atoms): 38 to 63 s each on 16 vCPUs (Intel Xeon).", "searches for saddles and their ends with a learned potential, and not DFT (75 atoms): 19 s on one shared H100.", "rev-vdW-DF2 force constants of an adsorbate by finite differences in our DFT code (75 atoms): 206 s on 16 vCPUs (AMD EPYC)."]}